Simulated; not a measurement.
{"formula": "PdCrTe4", "space_group": "C2/m", "property": "magnetic ground state among collinear orders", "method": {"name": "r²SCAN+rVV10", "program": "dft", "known_error": "On metals of V to Ni other than oxides and halides in our tests, it told rightly whether a magnet has a net moment or is an antiferromagnet in 82 of 96, made strong magnets' net moments 14% too large on average, and gave moments to 13 of 22 that have no magnetic order. Its competing phases and elements may have used any of our builds. Put on one zero, their energies agreed within 0.13 meV per atom in nine of ten, but about one magnetic run in fifty ended in another state."}, "notes": ["The moments are spins alone, and a site's is that within a sphere whose radius is about 0.4 of its atom's shortest bond.", "A label such as Te1 counts that element's sites, in the structure's order.", "The values with spin–orbit coupling rest on a further run, with no atom moved and the spins started along c. All the others leave it out.", "Plain r²SCAN's moments in the antiferromagnetic metals that we tested were about right where the measured ones are large, but 1 to 2 μB too high where those are about 2 μB or less. Plain r²SCAN also gives moments, small or large, to many metals that have no magnetic order."], "caution": "Some of these results are doubtful; see the notes after them.", "values": {"magnetic_order": "antiferromagnetic", "kind_of_order_is_decided_in_this_method": true, "net_moment_μB_per_formula_unit": 0.0, "site_moments_μB": {"Cr": [2.99, -2.99], "Te1": [0.12, -0.12], "Te2": [0.06, -0.06]}, "with_spin_orbit": {"sizes_of_spin_moments_μB": {"Cr": 2.99}}, "without_it_on_the_same_k_points": {"sizes_of_spin_moments_μB": {"Cr": 2.99}}, "list_of_orders": [{"order": "the ground state's order (spins opposed in none of the Cr–Cr pairs at 3.99 Å, none at 6.80 Å and all at 6.87 Å)", "energy_meV_per_magnetic_atom": -29}, {"order": "spins opposed in none of the Cr–Cr pairs at 3.99 Å, all at 6.80 Å and all at 6.87 Å", "energy_meV_per_magnetic_atom": -24}, {"order": "spins opposed in none of the Cr–Cr pairs at 3.99 Å, all at 6.80 Å and none at 6.87 Å", "energy_meV_per_magnetic_atom": -18.9}, {"order": "parallel spins", "energy_meV_per_magnetic_atom": 0}, {"order": "spins opposed in all of the Cr–Cr pairs at 3.99 Å, half at 6.80 Å and none at 6.87 Å", "energy_meV_per_magnetic_atom": 26}]}, "structure": {"cell": {"a": 13.036, "b": 3.984, "c": 6.889, "beta": 121.29}, "sites": [["Pd", "2a", 0, 0, 0], ["Cr", "2d", 0, 0.5, 0.5], ["Te", "4i", 0.1269, 0, 0.459], ["Te", "4i", 0.3713, 0, 0.0409]], "relaxed_in": "r²SCAN+rVV10", "starting_structure": "a calculated one from the Alexandria database"}, "ground_state": {"method": "r²SCAN+rVV10", "program": "dft", "energy_above_hull_meV_per_atom": 23}, "notes_on_the_results": {"notes": ["By their coarse meshes of k-points, the list's energies can be several meV off.", "Spins are parallel out to 6.82 Å, and opposed in all of the Cr–Cr pairs at 6.88 Å and in 2/3 at 7.96 Å. The spins form alternating (001) layers, 5.9 Å apart.", "This is the lowest state found from seven collinear starts. The list's distances and energies, per Cr, are from rougher runs with fewer k-points, on the structure relaxed from parallel spins. With the two compared states relaxed and with the full k-points, this state lies 26 meV per Cr below parallel spins. The list leaves out further states, from +47 up."]}}